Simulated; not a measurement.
{"formula": "CaCuF6", "space_group": "P-1", "property": "infrared spectrum", "method": {"name": "r²SCAN, from the harmonic vibrations at Γ and the Born charges, with those charges from Berry phases, and with the electronic permittivity in HSE06", "program": "dft", "known_error": "In our tests of r²SCAN on 200 measured infrared and Raman lines of 41 crystals, half of the frequencies were within 1.6% and nine in ten within 7%, soft ones worst, but no intensity was compared with a measurement; none of those tests was on a magnet."}, "notes": ["In our tests HSE06's electronic permittivity was 5% below the measured one in MnO, and 7 to 25% below PBEsol+U's in four oxides.", "By symmetry, the optical modes are 9Ag, seen in Raman spectra alone; and 12Au, seen in infrared spectra alone.", "Only a few kinds of bond are examined in naming a mode's motion, so it may also stretch others.", "The lines are at their harmonic, transverse frequencies. Stability away from Γ wasn't calculated. Intensities are areas, averaged over directions and for a mole of the formula as it's written. A relative one has the largest as 100, and is null where symmetry forbids the line. Only the main shares of the kinetic energy are given.", "The remaining notes are on the crystal's structure and ground state.", "r²SCAN can choose the wrong magnetic order, or give one to a crystal that really has none."], "caution": "Some of these results are doubtful; see the notes after them.", "values": {"infrared_active_lines": 12, "strongest_line_cm-1": 451, "its_intensity_km_per_mol": 442, "total_intensity_km_per_mol": 1813, "highest_polar_longitudinal_frequency_cm-1": 695, "lines": [{"frequency_cm-1": 101, "symmetry": "Ag", "relative_intensity": null, "raman_active": true, "kinetic_energy": "F 100%", "motion": "turns CuF₆ groups"}, {"frequency_cm-1": 111, "symmetry": "Au", "relative_intensity": 37, "raman_active": false, "kinetic_energy": "Ca 73%, F 23%"}, {"frequency_cm-1": 119, "symmetry": "Ag", "relative_intensity": null, "raman_active": true, "kinetic_energy": "F 100%", "motion": "turns CuF₆ groups"}, {"frequency_cm-1": 164, "symmetry": "Au", "relative_intensity": 44, "raman_active": false, "kinetic_energy": "Ca 56%, F 41%"}, {"frequency_cm-1": 176, "symmetry": "Ag", "relative_intensity": null, "raman_active": true, "kinetic_energy": "F 100%", "motion": "turns CuF₆ groups"}, {"frequency_cm-1": 195, "symmetry": "Au", "relative_intensity": 12, "raman_active": false, "kinetic_energy": "F 82%, Ca 17%", "motion": "bends CuF₆ groups"}, {"frequency_cm-1": 202, "symmetry": "Au", "relative_intensity": 10, "raman_active": false, "kinetic_energy": "F 78%, Ca 18%", "motion": "bends CuF₆ groups"}, {"frequency_cm-1": 233, "symmetry": "Au", "relative_intensity": 29, "raman_active": false, "kinetic_energy": "F 51%, Ca 37%"}, {"frequency_cm-1": 249, "symmetry": "Ag", "relative_intensity": null, "raman_active": true, "kinetic_energy": "F 100%", "motion": "bends CuF₆ groups"}, {"frequency_cm-1": 269, "symmetry": "Au", "relative_intensity": 25, "raman_active": false, "kinetic_energy": "F 69%, Ca 24%", "motion": "bends CuF₆ groups"}, {"frequency_cm-1": 280, "symmetry": "Ag", "relative_intensity": null, "raman_active": true, "kinetic_energy": "F 100%", "motion": "bends CuF₆ groups"}, {"frequency_cm-1": 310, "symmetry": "Ag", "relative_intensity": null, "raman_active": true, "kinetic_energy": "F 100%", "motion": "bends CuF₆ groups"}, {"frequency_cm-1": 312, "symmetry": "Au", "relative_intensity": 4, "raman_active": false, "kinetic_energy": "F 66%, Cu 28%", "motion": "bends CuF₆ groups"}, {"frequency_cm-1": 327, "symmetry": "Au", "relative_intensity": 17, "raman_active": false, "kinetic_energy": "F 75%", "motion": "bends CuF₆ groups"}, {"frequency_cm-1": 327, "symmetry": "Ag", "relative_intensity": null, "raman_active": true, "kinetic_energy": "F 100%"}, {"frequency_cm-1": 350, "symmetry": "Au", "relative_intensity": 16, "raman_active": false, "kinetic_energy": "F 74%, Cu 25%", "motion": "bends CuF₆ groups"}, {"frequency_cm-1": 451, "symmetry": "Au", "relative_intensity": 100, "raman_active": false, "kinetic_energy": "F 61%, Cu 39%", "motion": "stretches Cu–F antisymmetrically"}, {"frequency_cm-1": 479, "symmetry": "Ag", "relative_intensity": null, "raman_active": true, "kinetic_energy": "F 100%", "motion": "stretches Cu–F antisymmetrically"}, {"frequency_cm-1": 561, "symmetry": "Ag", "relative_intensity": null, "raman_active": true, "kinetic_energy": "F 100%", "motion": "stretches Cu–F"}, {"frequency_cm-1": 591, "symmetry": "Au", "relative_intensity": 82, "raman_active": false, "kinetic_energy": "F 62%, Cu 38%", "motion": "stretches Cu–F antisymmetrically"}, {"frequency_cm-1": 674, "symmetry": "Au", "relative_intensity": 35, "raman_active": false, "kinetic_energy": "F 62%, Cu 38%", "motion": "stretches Cu–F antisymmetrically"}]}, "structure": {"cell": {"a": 4.408, "b": 5.043, "c": 5.298, "alpha": 96.17, "beta": 113.47, "gamma": 105.85}, "sites": [["Ca", "1a", 0, 0, 0], ["Cu", "1g", 0, 0.5, 0.5], ["F", "2i", 0.1262, 0.6838, 0.2642], ["F", "2i", 0.2224, 0.2672, 0.4718], ["F", "2i", 0.3914, 0.7631, 0.83]], "relaxed_in": "r²SCAN", "starting_structure": "a calculated one from the Alexandria database"}, "ground_state": {"method": "r²SCAN", "program": "dft", "energy_above_hull_meV_per_atom": 60, "magnetic_order": "antiferromagnetic"}, "notes_on_the_results": {"notes": ["The second strongest line, at 591 cm⁻¹, is 82% as strong as the strongest, so a small error could make them change places.", "The Born charges, as means over directions and each element's atoms, are 2.84 for Ca, 2.11 for Cu and −0.82 for F. A line's dipole needn't follow from the mean Born charges, since their principal values run from −1.97 to −0.11 for F.", "The remaining notes are on the crystal's structure and ground state.", "The crystal's relaxation began in space group R-3 with 8 atoms in the primitive cell, and didn't keep that symmetry.", "Without a U, the gap in r²SCAN of a compound with moments on an open d shell can be several times too narrow."]}, "run_times": {"this_property": ["r²SCAN finite-difference Γ-point phonons with their ground state (16 atoms, 240 k-points, spin-polarised): 13 min on 16 vCPUs (AMD EPYC).", "r²SCAN single point with Berry-phase polarisation, 25 runs (16 atoms, 294 k-points, spin-polarised): 20 s to 1.9 min each on 16 vCPUs, summing to 23 min.", "HSE06 single point (16 atoms, 48 k-points, spin-polarised): 51 s on 16 vCPUs (Intel Xeon).", "HSE06 DFPT permittivity and Born charges with their ground state (16 atoms, 48 k-points, further k-points of its own for the field's response, spin-polarised): 16 min on 32 vCPUs (Intel Xeon).", "Together these used 18 vCPU-hours."]}}